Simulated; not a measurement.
{"formula": "Bi2NiRuO8", "space_group": "Cmmm", "property": "orbital make-up of the electronic states", "method": {"name": "r²SCAN+U (U = 2.4 eV on Ni), with Löwdin's projections of the states", "program": "our DFT code", "known_error": "In our tests on eleven compounds of Cr to Ni, VASP's U, which acts on other orbitals than our DFT code's, gave the d states 1 to 9 points more of the valence edge, in one made the lowest empty state another band's, and moved the d states' centre up by up to 0.4 eV and the anion's p down by up to 0.6 in the five where those were compared, while another choice of orbitals often changes a share by 10 to 60% of itself."}, "notes": ["Our DFT code projects the states on free atoms' orbitals, made orthogonal by Löwdin's method, and our own script averages over energy, so counts and shares are approximate.", "A shell's centre is the mean energy of the middle 80% of its filled states, over all its element's atoms, and its marks are the means around their 10% and 90% points. Its count includes its share of the bonds, so a formally empty shell has one too.", "What a shell has below the lowest energy that is counted, as in the 2s bands of N, O and F, is left out, so its count can be short.", "Energies are from the valence-band top, and states are counted down to −12 eV, or −17 for Bi 6s. A shell may have gaps between its marks, so its centre is a mean and needn't be a level. Weight in a distant band can pull a mark far out, and the centre too.", "The U lowers the filled states of the shell that it acts on and raises the empty ones, so these figures depend on its size.", "The shares of the highest filled and the lowest empty state are means over any states that are degenerate with them. Those within 0.3 eV can differ, since a flatter band nearby can outweigh that state.", "The rest of the states lies in shells that aren't named, such as most elements' outer s, or in no orbital, as between the atoms. Most metals' empty p shells aren't projected on, so their neighbours' counts and shares take in part of that weight.", "These states are calculated without spin–orbit coupling, which would split Bi 6p.", "The remaining notes are on the crystal's structure and ground state.", "The magnetic orders were compared without spin–orbit coupling, which is strong on Ru, and can change which is lowest.", "r²SCAN+U can choose the wrong magnetic order, or give one to a crystal that really has none."], "caution": "The crystal's structure or ground state is in some doubt; see the notes after the results.", "values": {"filled_shells": {"Bi 6s": {"electrons_per_atom": 1.1, "centre_eV": -9.82, "lower_mark_eV": -10.9, "upper_mark_eV": -3.4}, "Bi 6p": {"electrons_per_atom": 1.1, "centre_eV": -5.33, "lower_mark_eV": -7.0, "upper_mark_eV": -2.6}, "Ni 3d": {"electrons_per_atom": 8.1, "centre_eV": -3.3, "lower_mark_eV": -5.7, "upper_mark_eV": -1.5}, "Ru 4d": {"electrons_per_atom": 5.7, "centre_eV": -3.75, "lower_mark_eV": -6.7, "upper_mark_eV": -0.5}, "O 2p": {"electrons_per_atom": 4.9, "centre_eV": -3.65, "lower_mark_eV": -6.8, "upper_mark_eV": -1.5}}, "shares_within_0.3_eV_of_the_valence_band_top_percent": {"Ru 4d": 45, "O 2p": 35, "Bi 6s": 9, "Ni 3d": 4, "Bi 6p": 2, "the rest": 5}, "shares_within_0.3_eV_of_the_conduction_band_bottom_percent": {"O 2p": 43, "Ru 4d": 33, "Bi 6s": 15, "Ni 3d": 2, "Bi 6p": 2, "the rest": 5}, "shares_of_the_highest_filled_state_percent": {"Ru 4d": 58, "O 2p": 30, "Bi 6s": 6, "Bi 6p": 2, "Ni 3d": 1, "the rest": 3}, "shares_of_the_lowest_empty_state_percent": {"O 2p": 40, "Ru 4d": 36, "Bi 6s": 15, "Bi 6p": 3, "Ni 3d": 3, "the rest": 3}}, "structure": {"cell": {"a": 6.623, "b": 6.685, "c": 6.612}, "sites": [["Bi", "4k", 0, 0, 0.246], ["Ni", "2b", 0.5, 0, 0], ["Ru", "2c", 0.5, 0, 0.5], ["O", "4i", 0, 0.2033, 0], ["O", "4j", 0, 0.2071, 0.5], ["O", "8o", 0.3179, 0, 0.2627]], "relaxed_in": "r²SCAN+U (U = 2.4 eV on Ni)", "starting_structure": "a calculated one from the Alexandria database"}, "ground_state": {"method": "r²SCAN+U", "program": "our DFT code", "energy_above_hull_meV_per_atom": 55, "magnetic_order": "antiferromagnetic"}, "notes_on_the_results": {"notes": ["The remaining notes are on the crystal's structure and ground state.", "In its magnetic order, a distortion shifts atoms by up to 0.03 Å, which is averaged out in the structure that is given.", "The electrons with a U may settle in several states, and this is the lowest that a search found in this cell.", "The crystal has moments on Ru, which has no U, and in our tests on such compounds so narrow a gap in r²SCAN+U was typically a seventh of HSE06's."]}, "run_times": {"this_property": ["Our DFT code, r²SCAN+U single point with density of states (24 atoms, 90 k-points, 648-point k-mesh for the density of states, spin-polarised): 70 s on 16 vCPUs (AMD EPYC)."]}}